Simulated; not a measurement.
{"formula": "Mo4Cr2Al3C3", "space_group": "C2/c", "property": "Bader charges", "method": {"name": "r²SCAN, with Bader's analysis of the density", "program": "our DFT code", "known_error": "In our tests on over 100 crystals, our DFT code's and VASP's mean charges of an element differed by 0.01 e in the median, and by about 0.3 e at most, in perchlorates, where our DFT code's match a calculation with all the electrons."}, "notes": ["A Bader charge is not an oxidation state: in a salt it's usually smaller, and in an alloy it also counts how the atoms share the space.", "Our own script averages the atoms' charges, and gives any maximum of the density on a bond between two like atoms of a non-metal or metalloid to those atoms.", "Electrons between the atoms, as in an electride, count as an atom's unless the density has a maximum there.", "The remaining notes are on the crystal's structure and ground state.", "r²SCAN puts the magnetic metals Cr, Fe and Co too low in energy beside many of their compounds, so one that has been made can seem unstable, most of all where that element is among its competing phases.", "r²SCAN can give a metal moments that are too large, or that the real one lacks, and can choose the wrong order."], "values": {"mean_charges_e": {"Mo": 0.44, "Cr": 0.67, "Al": 0.45, "C": -1.48}, "mean_basin_volumes_Å3": {"Mo": 15.6, "Cr": 11.2, "Al": 13.4, "C": 9.3}}, "structure": {"cell": {"a": 8.912, "b": 5.138, "c": 13.697, "beta": 102.64}, "sites": [["Mo", "8f", 0.1128, 0.0827, 0.0881], ["Mo", "8f", 0.2198, 0.0844, 0.4118], ["Cr", "8f", 0.0546, 0.4158, 0.9113], ["Al", "4e", 0, 0.9099, 0.25], ["Al", "8f", 0.1626, 0.4215, 0.25], ["C", "4c", 0.25, 0.25, 0], ["C", "8f", 0.0805, 0.2587, 0.5001]], "relaxed_in": "r²SCAN", "starting_structure": "a calculated one from the Open Quantum Materials Database"}, "ground_state": {"method": "r²SCAN", "program": "our DFT code", "energy_above_hull_meV_per_atom": 58, "magnetic_order": "ferromagnetic"}, "run_times": {"this_property": ["Our DFT code, r²SCAN single point with Bader charges (24 atoms, 300 k-points, spin-polarised): 88 s on 16 vCPUs (Intel Xeon)."]}}